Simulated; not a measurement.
{"defect": "a vacancy of O", "place": "9.0 Å from the electrode's outer plane at interface 1, in the monoclinic HfO₂", "stack": "monoclinic HfO₂(010) between W(110) electrodes with 5.6 more O per nm²", "series": ["A vacancy of O (3-fold in the interior), in a stack of monoclinic HfO₂(010) between W(110) electrodes with 5.6 more O per nm², by its depth"], "model": "The clean cell has 255 atoms and an area of 107 Å², with sides of 10.6 and 10.2 Å. It repeats the electrode and the oxide with no vacuum, so it's a shorted capacitor with two interfaces, whose outer planes of metal are 21.5 Å apart. The electrode is 5 atomic planes of bcc W(110). It's strained by +1.9% and −1.6% in the plane, to fit the oxide, which has r²SCAN's lattice. The oxide has 6 O atoms beyond its formula for each interface. From interface 1 to 2, its planes of 8 cations have 14, 16, 16, 16, 16, 16, 16 and 14 O atoms before, between and after them. The learned potential PET-MAD annealed its faces from 2200 K, with springs that kept the electrode whole and the layers from mixing. r²SCAN took the lowest of 3 such stacks, tried 28 local disturbances on it (none of the last round lowered it by over 0.06 eV), and relaxed its atoms and period. It is one model, and a real interface has many structures.", "method": "Plane-wave PAW DFT, with waves that fade out about a cutoff of 510 eV and end at 561, a shifted 2×2×1 k-mesh and 0.2 eV of Gaussian smearing, extrapolated to none. The meta-GGA r²SCAN and the screened hybrid HSE06 each relaxed all the atoms, and the meta-GGA LAK is a single point on r²SCAN's structures. Each functional's last run had a search for lower electronic states, and a free spin unless a note says otherwise. A hybrid gives the oxide the widest gap of these, and is the least suited to the metal. The learned potential PET-MAD relaxed 9 starts at this site. r²SCAN relaxed 1 of the resulting forms and the unrelaxed site, and then the lowest with its ions moved as for a higher and a lower charge. HSE06 began from r²SCAN's lowest, from any near rival of another charge, from the unrelaxed site, and with those moves if a level lay near the Fermi level. Before r²SCAN's lowest form was chosen, another learned potential relaxed 64 distortions of the best so far, which gave no new form to try. The lattice is the clean stack's. Every formation energy includes r²SCAN's step to a 4×4×1 mesh, which is −0.00 eV. The oxide's band edges are its bulk's in the same functional, lined up by the potential at its inner atoms. The cell is neutral, so any charge on the defect comes from the electrodes, whose Fermi level sets it. Every value is for this cell's 9.4 × 10¹³ defects per cm², with no correction to a lone defect. Inside the oxide that density favours smaller charges, lowers a positive defect's levels and raises a negative one's. No value has vibrations or temperature.", "known_errors": "Against 10 measured barriers for electrons, in stacks with stoichiometric interfaces, HSE06 was 1.34 eV off on average (42% of their size), mostly too low. That failed our check, as it did no better between like cases than predicting no change. Against 8 measured barriers for electrons, in stacks with oxidised interfaces, HSE06 was 0.80 eV off on average (25% of their size), mostly too low. That failed our check, as it did no better between like cases than predicting no change. A defect's shift of the barrier had the measured sign in 9 of 9 cases in HSE06, as a median over sites, though 7 of those medians were under 0.1 eV. No formation energy or size of a shift was checked. Where this model's barriers differ from a real gate's, a defect inside the oxide can take another charge there, and its energy differs by about its charge times that. In r²SCAN, doubling the cell's area (at one k-point) lowered the formation energies of charged defects inside the oxide by 0.07 to 0.21 eV in HfO₂ (four cases, averaging 3.5% of their mean size) and by 0.4 to 0.5 eV in SiO₂ (three, 23%). It moved two in amorphous Al₂O₃ by −0.1 and +0.7 eV, the second of which had rebuilt the small cell's glass, and two at an interface by up to 0.06 eV. A harder search, from other random starts, agreed within 0.02 eV in 22 of 23 sampled cases, and lowered one O vacancy in a glass by 1.4 eV (23%). Both used only PET-MAD. Further starts from another learned potential lowered 5 of 50 cases by over 0.1 eV, by a median of 0.4 eV (19%) and up to 4.8, and the method says whether this case had those. No search annealed, so a lower form can still be missed, above all in a glass.", "notes": ["In HSE06 charge +1 is only 0.03 eV higher, and may well be the lower for a lone defect.", "In LAK charge +1 is only 0.06 eV higher, and may well be the lower for a lone defect.", "In r²SCAN charge +1 is only 0.03 eV higher, and may well be the lower for a lone defect."], "conventions": "A formation energy exchanges atoms with O₂ molecules. Edges and peaks count from the Fermi level, and the near atoms' places from the defect, with z rising through the oxide from interface 1 to 2. The barrier runs from the Fermi level to the oxide's conduction edge, and HSE06's is for its own relaxed stack. The bands' shift fades towards a far electrode because the two are shorted. A peak is one in the density of Kohn–Sham states on the oxide's atoms near the defect, between −5 and +2.8 eV, and isn't a charge transition level. An orbital of both spins that lay wholly on those atoms would count as two states. The defect's charge state counts from the clean site, and is inferred from the count of electrons, the spin and the electrode's gain of Bader electrons, where those agree. Other charge states are given if they were found within 0.7 eV in r²SCAN, or 0.35 in HSE06. The electrode's gain is a tenth to four fifths of the charge, since the oxide's polarisation offsets part of it, and its outer layer can take part. The energy of moving this site's O atom elsewhere is the vacancy's formation energy plus that of the O in its new place, in a separate cell with r²SCAN's structure, so the two don't interact. A negative scavenging energy means that the electrode's interior would take it. An O that is added at the interface often takes another's site and pushes that one along it or into the oxide, so its energy depends on this model's structure.", "the_site_in_the_clean_stack_in_r²SCAN": [{"atom": "O142", "bonds_angstrom": ["Hf 2.05", "Hf 2.05", "Hf 2.13"], "bader_charge": -1.34}], "formation_energy_eV": {"HSE06": 6.57, "LAK": 6.77, "r²SCAN": 6.85}, "inferred_charge_state": {"HSE06": "0", "LAK": "0", "r²SCAN": "0"}, "other_charge_states_found_eV_higher": {"HSE06": {"+1": 0.03}, "LAK": {"+1": 0.06}, "r²SCAN": {"+1": 0.03}}, "scavenging_energies_eV": {"between the electrode's inner atoms": {"HSE06": 7.13, "LAK": 7.42, "r²SCAN": 7.02}}, "moving_its_O_to_the_nearer_interface_eV": {"HSE06": 2.78, "LAK": 2.85, "r²SCAN": 2.79}, "electron_barrier_of_the_clean_interface_eV": {"HSE06": 1.43, "LAK": 1.19, "r²SCAN": 1.08}, "agreement_of_the_functionals": {"formation_energy": "the same sign in all, with a spread of 0.28 eV, or 4% of its mean size"}, "relaxed_structure": {"HSE06": {"bonds_angstrom": {"Hf158": {"O166": 2.03, "O154": 2.11, "O171": 2.15, "O144": 2.17, "O149": 2.18, "O174": 2.32}, "Hf134": {"O118": 2.05, "O131": 2.1, "O146": 2.12, "O121": 2.15, "O151": 2.23, "O124": 2.28}, "Hf139": {"O155": 2.01, "O131": 2.04, "O149": 2.12, "O127": 2.15, "O145": 2.28, "O123": 2.29}}, "distances_across_the_vacancy_angstrom": {"Hf134–Hf139": {"now": 3.28, "clean": 3.3}, "Hf158–Hf139": {"now": 3.35, "clean": 3.41}, "Hf158–Hf134": {"now": 3.84, "clean": 3.93}}, "largest_move_of_a_host_atom_angstrom": {"within 5 Å": 0.09, "beyond": 0.03}, "near_atoms_angstrom": {"Hf158": [-0.86, 1.01, 1.47], "Hf134": [0.01, -1.73, -1.07], "Hf139": [1.74, 1.02, -0.64], "O149": [0.53, 2.36, 0.46], "O131": [1.7, -0.69, -1.75], "O154": [-2.56, -0.03, 0.79], "O155": [2.64, -0.01, 0.85], "O166": [-0.87, -0.7, 2.57], "O118": [-0.89, -0.67, -2.59], "O146": [-1.27, -2.61, 0.37], "O123": [0.37, 1.91, -2.24], "O151": [1.36, -2.62, 0.46], "O144": [-2.11, 2.42, 0.38], "Hf132": [-0.84, 3.28, -1.1], "O171": [0.38, 1.91, 2.99], "O126": [-2.27, 1.91, -2.15], "Hf162": [-2.64, -1.74, 1.93], "O121": [1.2, -3.11, -2.2], "O145": [3.18, 2.43, 0.41], "O124": [-1.45, -3.11, -2.17], "O127": [3.01, 1.91, -2.12], "O174": [-2.27, 1.93, 3.07]}}, "r²SCAN": {"bonds_angstrom": {"Hf158": {"O166": 2.03, "O154": 2.11, "O171": 2.15, "O144": 2.17, "O149": 2.18, "O174": 2.31}, "Hf134": {"O118": 2.05, "O131": 2.11, "O146": 2.12, "O121": 2.15, "O151": 2.22, "O124": 2.29}, "Hf139": {"O155": 2.01, "O131": 2.04, "O149": 2.12, "O127": 2.15, "O145": 2.27, "O123": 2.28}}, "distances_across_the_vacancy_angstrom": {"Hf134–Hf139": {"now": 3.28, "clean": 3.31}, "Hf158–Hf139": {"now": 3.35, "clean": 3.41}, "Hf158–Hf134": {"now": 3.83, "clean": 3.92}}, "largest_move_of_a_host_atom_angstrom": {"within 5 Å": 0.1, "beyond": 0.04}}}, "other_minima_without_the_electronic_search": {"HSE06": [{"eV_higher": 0.03, "spin_in_the_oxide_muB": 1.0}], "r²SCAN": [{"eV_higher": 0.03, "spin_in_the_oxide_muB": 1.0}]}, "electrons": {"HSE06": {"oxide_edges_nearest_the_defect_in_the_clean_stack_eV": {"valence": -4.06, "conduction": 1.63}, "those_edges_as_the_layer_of_defects_shifts_them_eV": {"valence": -4.07, "conduction": 1.62}, "peaks_that_it_adds_in_that_gap": [{"eV": -0.72, "state": "filled", "states_on_the_near_atoms": 1.8, "mostly_on": ["Hf158", "Hf134", "Hf139"]}], "bader_electrons_gained_by_the_electrode": 0.0, "bader_charges": {"Hf158": 2.38, "Hf134": 2.41, "Hf139": 2.27}, "their_changes_from_the_clean_stack": {"Hf158": -0.39, "Hf134": -0.36, "Hf139": -0.5}, "spin_on_the_near_atoms_muB": 0.0, "shift_of_the_oxide's_bands_eV_by_distance_from_that_interface": {"4 Å": 0.0, "7 Å": -0.01, "11 Å": -0.01, "15 Å": 0.0, "18 Å": 0.0}}, "LAK": {"oxide_edges_nearest_the_defect_in_the_clean_stack_eV": {"valence": -3.43, "conduction": 1.37}, "those_edges_as_the_layer_of_defects_shifts_them_eV": {"valence": -3.43, "conduction": 1.38}, "peaks_that_it_adds_in_that_gap": [{"eV": -0.54, "state": "filled", "states_on_the_near_atoms": 1.8, "mostly_on": ["Hf158", "Hf134", "Hf139"]}], "bader_electrons_gained_by_the_electrode": 0.0, "bader_charges": {"Hf158": 2.37, "Hf134": 2.4, "Hf139": 2.28}, "their_changes_from_the_clean_stack": {"Hf158": -0.41, "Hf134": -0.38, "Hf139": -0.5}, "spin_on_the_near_atoms_muB": 0.0, "shift_of_the_oxide's_bands_eV_by_distance_from_that_interface": {"4 Å": 0.0, "7 Å": 0.0, "11 Å": 0.01, "15 Å": 0.01, "18 Å": 0.0}}, "r²SCAN": {"oxide_edges_nearest_the_defect_in_the_clean_stack_eV": {"valence": -3.33, "conduction": 1.25}, "those_edges_as_the_layer_of_defects_shifts_them_eV": {"valence": -3.33, "conduction": 1.25}, "peaks_that_it_adds_in_that_gap": [{"eV": -0.42, "state": "filled", "states_on_the_near_atoms": 1.8, "mostly_on": ["Hf134", "Hf158", "Hf139"]}], "bader_electrons_gained_by_the_electrode": 0.01, "bader_charges": {"Hf158": 2.33, "Hf134": 2.35, "Hf139": 2.26}, "their_changes_from_the_clean_stack": {"Hf158": -0.4, "Hf134": -0.38, "Hf139": -0.47}, "spin_on_the_near_atoms_muB": 0.0, "shift_of_the_oxide's_bands_eV_by_distance_from_that_interface": {"4 Å": 0.0, "7 Å": 0.0, "11 Å": 0.0, "15 Å": 0.0, "18 Å": 0.0}}}, "run_times": ["search of the defect's forms with the learned potential PET-MAD, 3 runs (254 to 256 atoms): 231 to 337 s each on 16 vCPUs (AMD EPYC).", "relaxation with r²SCAN, 13 runs (255 to 256 atoms): 265 to 923 s each on 16 vCPUs (AMD EPYC, Intel Xeon).", "single point with r²SCAN, 9 runs (254 to 256 atoms): 250 to 2,494 s each on 32 vCPUs (AMD EPYC, Intel Xeon).", "relaxation with r²SCAN, 4 runs (254 atoms): 468 to 1,140 s each on 32 vCPUs (AMD EPYC, Intel Xeon).", "relaxations with a learned potential, and not DFT, 3 runs (254 to 256 atoms): 8 to 16 s each on one shared H100.", "single point with HSE06, 6 runs (254 to 256 atoms): 215 to 279 s each on one H200.", "relaxation with HSE06, 5 runs (254 to 255 atoms): 44 to 148 s each on one H200.", "single point with LAK, 5 runs (254 to 256 atoms): 1,233 to 3,272 s each on 32 vCPUs (AMD EPYC, Intel Xeon).", "survey of an interstitial's places with the learned potential PET-MAD, 2 runs (256 atoms): 121 to 196 s each on 16 vCPUs (AMD EPYC).", "single point with PBEsol, 3 runs (255 to 256 atoms): 559 to 1,747 s each on 32 vCPUs (AMD EPYC, Intel Xeon)."]}